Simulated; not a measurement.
{"formula": "CdGa2SnAs4", "space_group": "I-42m", "property": "spin–orbit splittings at the band edges", "method": {"name": "r²SCAN with spin–orbit coupling", "program": "dft", "known_error": "In our tests on 11 semiconductors with no atom heavier than tellurium, r²SCAN's split-off energies were typically 5% under the measured ones (in Carrier and Wei, arXiv:cond-mat/0403409), while its gaps are usually too narrow, and its spin splittings have had only one test against measurement (Sakano et al., arXiv:1205.3005)."}, "notes": ["The bands, and so the gap, were made self-consistent with spin–orbit coupling, with no atom moved.", "The remaining notes are on the crystal's structure and ground state.", "The ground state's two gaps alone don't show whether spin–orbit coupling has inverted the bands.", "With spin–orbit coupling a gap in r²SCAN+rVV10 is usually too narrow, unless the bands are inverted, so it needn't be nearer the real one than the gap without."], "caution": "Some of these results are doubtful; see the notes after them.", "structure": {"cell": {"a": 5.852, "c": 11.735}, "sites": [["Cd", "2a", 0, 0, 0], ["Ga", "4d", 0, 0.5, 0.25], ["Sn", "2b", 0, 0, 0.5], ["As", "8i", 0.2502, 0.2502, 0.1346]], "relaxed_in": "r²SCAN+rVV10", "starting_structure": "a calculated one from the Alexandria database"}, "values": {"r²SCAN_gap_without_the_coupling_eV": 0.29, "r²SCAN_gap_with_the_coupling_eV": 0.19, "valence_top_at": "Γ", "conduction_bottom_at": "Γ", "valence_split_off_energy_eV": 0.32, "valence_spin_splitting_meV": 0, "valence_spin_splitting_coefficient_α_eV_Å": 0.12, "conduction_spin_splitting_meV": 0, "conduction_spin_splitting_coefficient_α_eV_Å": 0.15}, "ground_state": {"method": "r²SCAN+rVV10", "program": "dft", "energy_above_hull_meV_per_atom": 24, "magnetic_order": "none"}, "notes_on_the_results": {"notes": ["In so narrow a gap the coupling may have inverted the bands, which this calculation doesn't check.", "r²SCAN's gap with the coupling, 0.19 eV, is well under HSE06's with spin–orbit coupling, 0.51, which can make the spin splittings many times too large.", "Without the coupling, the valence edge at Γ has three levels within 161 meV. With it, the second pair of levels there lies 86 meV lower than the first, and the third 397 meV lower. That fits one threefold level which the crystal field has split, with a split-off energy of 324 meV, though the levels' orbitals weren't examined.", "Without the coupling, the conduction edge isn't a threefold level that lies clear of the other bands, so it gets no split-off energy.", "Spins at the valence edge: the band's two branches lie within 1 meV of each other. Near Γ they part by 2αk, with a linear coefficient α of 0.12 eV Å across [0 0 1] and next to nothing along it. The two branches carry next to no spin. What they have is about 2% of a full spin, and its share on one axis, 50%, doesn't count.", "Spins at the conduction edge: the band's two branches lie within 1 meV of each other. Near Γ they part by 2αk, with a linear coefficient α of 0.15 eV Å across [0 0 1] and next to nothing along it. The spins turn the opposite way to k as k goes round the point, in Dresselhaus's pattern. Their component along any one axis makes up at most 50% of their squared length, with each direction of k weighted by its splitting squared.", "The remaining notes are on the crystal's structure and ground state.", "In r²SCAN+rVV10, a gap as narrow as this crystal's is often half the real one, or less."]}, "run_times": {"this_property": ["r²SCAN single point, 2 runs (8 atoms): 11 s (75 k-points) and 14 s (200 k-points) on 4 vCPUs (AMD EPYC).", "r²SCAN single point with band energies, 3 runs (8 atoms, 147 k-points): from 9 s (bands at 3 k-points) to 22 s (bands at 70 k-points) on 4 vCPUs (AMD EPYC), summing to 41 s.", "r²SCAN+SOC single point with band energies (8 atoms, 75 k-points, with a search for the band edges): 1.8 min on 16 vCPUs (AMD EPYC).", "Together these used 33 vCPU-minutes."]}}